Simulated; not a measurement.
{"formula": "Ir2InGa2", "space_group": "P4/mbm", "property": "orbital make-up of the electronic states", "method": {"name": "r²SCAN, with Löwdin's projections of the states", "program": "our DFT code", "known_error": "In our tests on 61 crystals, our DFT code and VASP agreed within 0.05 eV on a centre and 1 point on a share nine times in ten, but another choice of orbitals often changes a share by 10 to 60% of itself, and typically moves a centre by 0.1 eV, or by 0.3 for an early metal's d and 0.7 for a metal's p."}, "notes": ["Our DFT code projects the states on free atoms' orbitals, made orthogonal by Löwdin's method, and our own script averages over energy, so counts and shares are approximate.", "A shell's centre is the mean energy of the middle 80% of its filled states, over all its element's atoms, and its marks are the means around their 10% and 90% points. Its count includes its share of the bonds, so a formally empty shell has one too.", "Energies are from the Fermi level, and states are counted down to −12 eV, or −17 for In 5s, In 5p, Ga 4s and Ga 4p. A shell may have gaps between its marks, so its centre is a mean and needn't be a level. Weight in a distant band can pull a mark far out, and the centre too.", "Densities of states are of both spins, and are converged to about 5%, except beside narrow peaks and in dips. Those at the Fermi level are averaged over about 0.1 eV, so beside a steep edge they take in its tail.", "The rest of the states lies in shells that aren't named, such as most elements' outer s, or in no orbital, as between the atoms. Most metals' empty p shells aren't projected on, so their neighbours' counts and shares take in part of that weight.", "These states are calculated without spin–orbit coupling, which would split In 5p and Ir 5d."], "structure": {"cell": {"a": 7.343, "c": 2.954}, "sites": [["Ir", "4g", 0.1522, 0.6522, 0], ["In", "2a", 0, 0, 0], ["Ga", "4h", 0.3567, 0.8567, 0.5]], "relaxed_in": "r²SCAN", "starting_structure": "a calculated one from the Alexandria database"}, "values": {"filled_shells": {"Ir 5d": {"electrons_per_atom": 8.1, "centre_eV": -3.09, "lower_mark_eV": -5.6, "upper_mark_eV": -1.3}, "In 5s": {"electrons_per_atom": 1.1, "centre_eV": -6.06, "lower_mark_eV": -10.0, "upper_mark_eV": -1.6}, "In 5p": {"electrons_per_atom": 1.8, "centre_eV": -5.04, "lower_mark_eV": -9.6, "upper_mark_eV": -1.3}, "Ga 4s": {"electrons_per_atom": 1.0, "centre_eV": -7.75, "lower_mark_eV": -10.6, "upper_mark_eV": -3.8}, "Ga 4p": {"electrons_per_atom": 2.1, "centre_eV": -4.77, "lower_mark_eV": -9.0, "upper_mark_eV": -1.6}}, "states_at_the_fermi_level_per_eV_per_atom": 0.25, "mean_states_per_eV_per_atom_in_ranges_from_the_fermi_level": {"−1.5 to 0 eV": 0.4, "−0.3 to 0 eV": 0.26, "0 to 0.3 eV": 0.28, "0 to 1.5 eV": 0.38}, "shares_at_the_fermi_level_percent": {"Ir 5d": 48, "In 5p": 17, "Ga 4p": 16, "In 5s": 7, "Ga 4s": 4, "the rest": 9}, "states_at_the_fermi_level_per_eV_per_atom_of_its_element": {"Ir 5d": 0.3, "In 5s": 0.086, "In 5p": 0.21, "Ga 4s": 0.026, "Ga 4p": 0.098}}, "ground_state": {"method": "r²SCAN", "program": "our DFT code", "energy_above_hull_meV_per_atom": 99, "magnetic_order": "none"}, "notes_on_the_results": {"notes": ["Within 1.5 eV of the Fermi level the density of states, per eV and atom and averaged over about 0.1 eV, is highest (0.77) at −1.35 eV. Within 1.5 eV of the Fermi level it is lowest (0.25) at the Fermi level."]}, "run_times": {"this_property": ["Our DFT code, r²SCAN single point with density of states (10 atoms, 300 k-points, 1,782-point k-mesh for the density of states): 16 s on 16 vCPUs (AMD EPYC)."]}}